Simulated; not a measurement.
{"material": "amorphous In₆₀Zn₄₀ oxide", "nominal_atomic_percent": {"In": 26.09, "O": 56.52, "Zn": 17.39}, "how_its_cells_were_made": "The learned potential PET-MAD-S 1.6 cooled 6 melts of about 100 atoms (starting temperature 3200 to 3500 K) at 70 to 76 K/ps, with its pressure corrected to DFT's, to 45% of their starting temperature, and then to 300 K in a few ps. VASP, in r²SCAN+rVV10 without spin, then relaxed each glass's atoms and volume at 0 K. Springs kept the hot anions from pairing. So fast a quench leaves more disorder than a real glass has, and the composition may really crystallise or unmix.", "cell": "Number 4 of 6. One cell's values scatter about the glass's.", "atoms_in_the_cell": {"In": 26, "O": 56, "Zn": 17}, "structure": {"method": "A learned potential's quench, last relaxed in r²SCAN+rVV10 by our DFT code.", "cubic_cell_side_angstrom": 10.86, "positions_angstrom": {"In": [[8.95, 10.51, 7.87], [3.43, 4.21, 4.02], [10.13, 9.66, 2.92], [5.13, 10.6, 1.39], [1.29, 7.33, 4.27], [6.68, 10.46, 4.94], [9.45, 2.33, 5.44], [2.91, 0.41, 9.56], [6.35, 3.46, 5.35], [0.82, 10.32, 6.2], [10.81, 4.62, 9.92], [2.25, 6.25, 9.69], [7.93, 1.33, 2.79], [8.01, 9.77, 10.85], [2.91, 3.18, 0.6], [6.0, 0.5, 8.86], [0.94, 1.42, 3.37], [4.81, 7.96, 10.14], [7.28, 7.97, 2.37], [3.81, 9.1, 7.26], [9.42, 8.01, 5.82], [8.34, 4.07, 1.11], [3.44, 1.38, 6.28], [0.82, 4.49, 6.3], [8.2, 3.14, 8.76], [3.83, 9.66, 4.16]], "O": [[4.12, 4.46, 1.93], [7.65, 1.31, 7.97], [0.54, 0.12, 1.71], [9.34, 2.26, 1.51], [6.72, 3.52, 10.22], [2.78, 5.13, 5.83], [5.94, 0.41, 3.15], [7.47, 1.67, 4.97], [5.5, 5.25, 4.42], [3.43, 9.74, 2.19], [8.82, 5.0, 10.06], [6.23, 6.62, 9.37], [2.01, 5.69, 3.26], [6.77, 3.07, 2.18], [3.23, 7.32, 0.4], [7.14, 5.93, 1.6], [4.32, 1.65, 8.26], [9.87, 0.78, 3.97], [6.73, 4.14, 7.39], [2.82, 8.27, 5.38], [1.84, 2.17, 9.85], [2.2, 0.36, 4.74], [6.66, 0.58, 0.04], [2.07, 2.92, 2.56], [10.49, 8.98, 7.52], [10.38, 0.96, 6.91], [8.74, 7.89, 0.63], [1.25, 4.92, 8.35], [1.8, 9.67, 10.19], [2.4, 10.63, 7.49], [8.17, 9.7, 6.05], [7.31, 9.43, 8.81], [6.07, 8.79, 0.77], [0.29, 3.3, 4.53], [8.29, 4.25, 4.77], [4.55, 9.84, 9.19], [3.82, 4.54, 9.65], [4.12, 1.42, 0.45], [0.67, 8.12, 2.27], [8.81, 7.6, 3.74], [5.92, 8.54, 3.96], [8.26, 10.1, 2.16], [9.78, 10.47, 9.93], [3.37, 7.36, 8.39], [4.78, 10.51, 5.89], [5.27, 7.63, 6.68], [7.83, 6.85, 6.47], [4.43, 2.69, 5.03], [0.29, 6.99, 10.1], [10.07, 2.59, 9.68], [1.87, 2.64, 7.0], [9.95, 5.25, 2.05], [9.69, 3.74, 7.15], [0.11, 9.05, 4.75], [1.51, 4.8, 0.47], [10.68, 6.21, 5.36]], "Zn": [[6.2, 6.97, 5.11], [7.72, 6.53, 10.57], [8.4, 5.08, 6.6], [0.64, 4.29, 2.67], [5.65, 4.71, 9.04], [10.37, 1.13, 0.25], [9.23, 5.68, 3.85], [5.85, 2.38, 0.57], [2.94, 6.02, 1.65], [0.21, 8.86, 9.44], [1.81, 9.36, 1.2], [3.76, 6.4, 6.68], [10.45, 6.97, 1.08], [5.9, 4.85, 2.52], [2.9, 3.39, 8.45], [0.44, 2.07, 8.26], [6.85, 7.8, 7.86]]}}, "density": {"method": "The volume that VASP's r²SCAN+rVV10 gave after the learned potential's quench.", "known_error": "It was 4% from the measured density (root mean square) in 45 oxide glasses and dense films.", "g_per_cm3": 6.47}, "thermal_conductivity": {"method": "Calculated by the harmonic theory of Allen and Feldman, in r²SCAN+rVV10 without spin, by our plane-wave PAW DFT code. That relaxed the cell's atoms again at its volume, to 0.003 eV/Å, and found its force constants by perturbation theory, at 500 eV and Γ. They were interpolated to 4×4×4 wavevectors, with the long-ranged forces of the Born charges. A mode's diffusivity sums its couplings to the others by the heat flux, and we gave that sum's delta function a Gaussian's standard deviation of 0.96 meV, which is four spacings of the lower half of the modes. The modes have Bose–Einstein statistics, and the structure is frozen at every temperature. Anharmonicity, the long free paths of sound waves, any electrons' heat and a film's interfaces are left out.", "known_error": "It usually reads low, and it failed its check on films. For about 55 bulk oxide glasses at room temperature, it gave a median 0.8 of the measured value, and 0.65 to 1.1 for eight in ten. About a quarter of those were measured as diffusivities, which we multiplied by our own heat capacities. For 19 oxide and nitride films the median was 0.8 too, but that range was 0.5 to 1.6, and it predicted the changes between one laboratory's films no better than assuming none. In–Zn and In–Ga–Zn oxides read 0.45 to 0.75, and no oxide of Hf or Zr could be checked. Other temperatures are nearly unchecked, and the cold values can be much lower still, as Si₃N₄'s was at 100 K.", "at_300_k_w_per_m_k": 0.767, "along_x_y_and_z_at_300_k_w_per_m_k": [0.755, 0.796, 0.75], "by_temperature_w_per_m_k": {"100 K": 0.446, "150 K": 0.579, "200 K": 0.668, "250 K": 0.728, "300 K": 0.767, "400 K": 0.814, "500 K": 0.839, "600 K": 0.853}}, "dielectric_response": {"method": "Perturbation theory in r²SCAN+rVV10 by our DFT code, on a shifted 2×2×2 mesh, with the ions' part from the harmonic modes at Γ. One soft mode can dominate that part in a cell.", "known_error": "These weren't themselves checked against measurements. In 356 oxide cells both constants were a median 2% above those of a method in VASP, whose static constant erred by about 25% against measured oxides. That one was 1.6 to 1.8 times too high for five of nine films with much La or Zr, and only 0.4 to 0.6 of the four highest measured constants, those of Nb₂O₅, SrTa₂O₆, LaLuO₃ and a bismuth borate.", "electronic_dielectric_constant": 4.48, "static_dielectric_constant": 14.7, "mean_born_charges_e": {"In": 3.22, "O": -2.14, "Zn": 2.12}}, "run_times": ["r²SCAN+rVV10 relaxation, perturbation theory with a field and Allen–Feldman sums in our DFT code (99 atoms): 830 s on 16 vCPUs (AMD EPYC)."]}